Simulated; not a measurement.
{"formula": "Li2WF6", "space_group": "P4_2/mnm", "property": "Bader charges", "method": {"name": "r²SCAN+U (U = 3 eV on W), with Bader's analysis of the density", "program": "our DFT code", "known_error": "In our tests on over 100 crystals, our DFT code's and VASP's mean charges of an element differed by 0.01 e in the median, and by about 0.3 e at most, in perchlorates, where our DFT code's match a calculation with all the electrons."}, "notes": ["A Bader charge is not an oxidation state: in a salt it's usually smaller, and in an alloy it also counts how the atoms share the space.", "Our own script averages the atoms' charges, and gives any maximum of the density on a bond between two like atoms of a non-metal or metalloid to those atoms.", "The values leave out spin–orbit coupling.", "The remaining notes are on the crystal's structure and ground state.", "The gap in r²SCAN+U may be too narrow, but a U on Mo or W can also open a gap in a crystal that is really a metal.", "The magnetic orders were compared without spin–orbit coupling, which is strong on W, and can change which is lowest.", "r²SCAN+U can choose the wrong magnetic order, or give one to a crystal that really has none."], "caution": "The crystal's structure or ground state is in some doubt; see the notes after the results.", "values": {"mean_charges_e": {"Li": 0.92, "W": 2.75, "F": -0.77}, "mean_basin_volumes_Å3": {"Li": 3.0, "W": 11.3, "F": 13.8}}, "structure": {"cell": {"a": 4.64, "c": 9.304}, "sites": [["Li", "4e", 0, 0, 0.3354], ["W", "2a", 0, 0, 0], ["F", "4f", 0.299, 0.299, 0], ["F", "8j", 0.3072, 0.3072, 0.335]], "relaxed_in": "r²SCAN+U (U = 3 eV on W)", "starting_structure": "a calculated one from the Alexandria database"}, "ground_state": {"method": "r²SCAN+U", "program": "our DFT code", "energy_above_hull_meV_per_atom": 0, "magnetic_order": "ferromagnetic", "kind_of_order_is_decided_in_this_method": false}, "notes_on_the_results": {"notes": ["The remaining notes are on the crystal's structure and ground state.", "The lowest calculated mixture of competing phases rests on the fitted energy of W, with which that metal's compounds are usually off by 0.1 eV for each of its atoms, and seldom by over 0.3. Alloys and other metal-rich compounds of W are left out in r²SCAN+U, and one of them might lower the mixture.", "The magnetic order is undecided, since the lowest states are too close to rank with confidence.", "The gap depends on the order: in r²SCAN+U and on the same k-points, another state, with opposed spins and no net moment, has a gap that is 0.08 eV wider."]}, "run_times": {"this_property": ["Our DFT code, r²SCAN+U single point with Bader charges (18 atoms, 192 k-points, spin-polarised): 66 s on 4 vCPUs (Intel Xeon)."]}}